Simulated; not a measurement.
{"series": "W on Ti in cubic SrTiO₃", "what_changes": "the dopant's concentration, and with it the shape of its ordered array", "about": "These values are gathered from the members' own records, and the series may have further members that aren't given here. A pair of members is compared in the methods that have both. The methods disagree on it if two put it in opposite orders, each by more than any stated margin, and it's otherwise too close to tell if one is within that margin. Signs are counted likewise. A percentage is null where the mean size is within the margin. Agreement between methods doesn't show that they're right.", "quantities": [{"quantity": "free electrons for each dopant, with holes negative", "methods_and_checks": ["Plane-wave PAW calculations in VASP 6.6.1 (our patched build) of ordered supercells with the undoped lattice, on r²SCAN's structures (with rVV10 in a layered host), with no spin–orbit coupling. Our own script unfolds their bands onto the host's."], "members": [{"member": "3.7% of the Ti sites (6.2×10²⁰ cm⁻³)", "note": "In TASK and LAK it mixes so much with the band that its mass is rough.", "r²SCAN": 2.0, "TASK": 2.0, "LAK": 2.0}, {"member": "6.25% of the Ti sites (1.0×10²¹ cm⁻³)", "r²SCAN": 2.0, "TASK": 2.0, "LAK": 2.0}, {"member": "12.5% of the Ti sites (2.1×10²¹ cm⁻³)", "note": "In HSE06 it has a moment. In r²SCAN and LAK its effect on the Fermi level is uncertain.", "HSE06": 2.0, "r²SCAN": 2.0, "LAK": 2.0}], "agreement": {"margin": 0.15, "all methods": {"on_each_member's_sign": {"agree": 3, "disagree": 0}, "on_each_pair's_order": {"agree": 0, "disagree": 0, "too_close_to_tell": 3}}, "LAK against r²SCAN": {"on_each_member's_sign": {"agree": 3, "disagree": 0}, "on_each_pair's_order": {"agree": 0, "disagree": 0, "too_close_to_tell": 3}, "mean_difference": 0.0, "mean_absolute_difference_as_percent_of_the_mean_size": 0.0, "mean_absolute_difference_in_changes_between_members_as_percent_of_their_mean_size": null}, "TASK against r²SCAN": {"on_each_member's_sign": {"agree": 2, "disagree": 0}, "on_each_pair's_order": {"agree": 0, "disagree": 0, "too_close_to_tell": 1}, "mean_difference": 0.0, "mean_absolute_difference_as_percent_of_the_mean_size": 0.0, "mean_absolute_difference_in_changes_between_members_as_percent_of_their_mean_size": null}}}, {"quantity": "the change in the gap between the host's band edges, at the undoped lattice, in eV", "methods_and_checks": ["Plane-wave PAW calculations in VASP 6.6.1 (our patched build) of ordered supercells with the undoped lattice, on r²SCAN's structures (with rVV10 in a layered host), with no spin–orbit coupling. Our own script unfolds their bands onto the host's. None of these functionals has the carriers' dynamical screening, which narrows a real doped crystal's gap, and only the hybrid has part of their exchange. The gap's narrowing by carriers missed our check: for Si in β-Ga₂O₃ and Zn in GaAs, HSE06 gave only about 12% of that inferred from measurements, and the meta-GGAs about 5%. For 11 isovalent dopants in tetrahedral hosts and In₂O₃, HSE06's change of gap, with the lattice free, always had the measured sign, and a median error of 0.02 eV, or 18% (15 to 34% in the meta-GGAs). It missed our check on the differences between one host's dopants. The array's shape matters. For 147 dopants in two shapes of cell, scaled to one concentration, r²SCAN's change of gap differed by a median of 0.012 eV (28% of it), and for one in ten by over 0.04 eV, or more than its own size. The edges are the host's own, at R and at Γ, and each is the mean of any states that the dopant splits, at one k-point of the cell. Its own states, a split-off one or another valley may lie further into the gap."], "members": [{"member": "3.7% of the Ti sites (6.2×10²⁰ cm⁻³)", "note": "In TASK and LAK it mixes so much with the band that its mass is rough.", "r²SCAN": 0.026, "TASK": 0.037, "LAK": 0.026}, {"member": "6.25% of the Ti sites (1.0×10²¹ cm⁻³)", "r²SCAN": 0.068, "TASK": 0.086, "LAK": 0.069}, {"member": "12.5% of the Ti sites (2.1×10²¹ cm⁻³)", "note": "In HSE06 it has a moment. In r²SCAN and LAK its effect on the Fermi level is uncertain.", "HSE06": -0.136, "r²SCAN": 0.053, "LAK": 0.064}], "agreement": {"margin": 0.01, "all methods": {"on_each_member's_sign": {"agree": 2, "disagree": 1}, "on_each_pair's_order": {"agree": 2, "disagree": 0, "too_close_to_tell": 1}}, "LAK against r²SCAN": {"on_each_member's_sign": {"agree": 3, "disagree": 0}, "on_each_pair's_order": {"agree": 2, "disagree": 0, "too_close_to_tell": 1}, "mean_difference": 0.004, "mean_absolute_difference_as_percent_of_the_mean_size": 8.2, "mean_absolute_difference_in_changes_between_members_as_percent_of_their_mean_size": 26.2}, "TASK against r²SCAN": {"on_each_member's_sign": {"agree": 2, "disagree": 0}, "on_each_pair's_order": {"agree": 1, "disagree": 0}, "mean_difference": 0.0145, "mean_absolute_difference_as_percent_of_the_mean_size": 30.9, "mean_absolute_difference_in_changes_between_members_as_percent_of_their_mean_size": 16.7}}}, {"quantity": "the change in the gap once the lattice is free, in eV", "methods_and_checks": ["Plane-wave PAW calculations in VASP 6.6.1 (our patched build) of ordered supercells with the undoped lattice, on r²SCAN's structures (with rVV10 in a layered host), with no spin–orbit coupling. Our own script unfolds their bands onto the host's. None of these functionals has the carriers' dynamical screening, which narrows a real doped crystal's gap, and only the hybrid has part of their exchange. The gap's narrowing by carriers missed our check: for Si in β-Ga₂O₃ and Zn in GaAs, HSE06 gave only about 12% of that inferred from measurements, and the meta-GGAs about 5%. For 11 isovalent dopants in tetrahedral hosts and In₂O₃, HSE06's change of gap, with the lattice free, always had the measured sign, and a median error of 0.02 eV, or 18% (15 to 34% in the meta-GGAs). It missed our check on the differences between one host's dopants. The array's shape matters. For 147 dopants in two shapes of cell, scaled to one concentration, r²SCAN's change of gap differed by a median of 0.012 eV (28% of it), and for one in ten by over 0.04 eV, or more than its own size. The edges are the host's own, at R and at Γ, and each is the mean of any states that the dopant splits, at one k-point of the cell. Its own states, a split-off one or another valley may lie further into the gap. To that is added the undoped host's change of gap, in r²SCAN, under the strain that would free the doped cell."], "members": [{"member": "3.7% of the Ti sites (6.2×10²⁰ cm⁻³)", "note": "In TASK and LAK it mixes so much with the band that its mass is rough.", "r²SCAN": 0.018, "TASK": 0.029, "LAK": 0.019}, {"member": "6.25% of the Ti sites (1.0×10²¹ cm⁻³)", "r²SCAN": 0.056, "TASK": 0.074, "LAK": 0.057}, {"member": "12.5% of the Ti sites (2.1×10²¹ cm⁻³)", "note": "In HSE06 it has a moment. In r²SCAN and LAK its effect on the Fermi level is uncertain.", "HSE06": -0.158, "r²SCAN": 0.031, "LAK": 0.042}], "agreement": {"margin": 0.01, "all methods": {"on_each_member's_sign": {"agree": 2, "disagree": 1}, "on_each_pair's_order": {"agree": 3, "disagree": 0}}, "LAK against r²SCAN": {"on_each_member's_sign": {"agree": 3, "disagree": 0}, "on_each_pair's_order": {"agree": 3, "disagree": 0}, "mean_difference": 0.00433, "mean_absolute_difference_as_percent_of_the_mean_size": 12.4, "mean_absolute_difference_in_changes_between_members_as_percent_of_their_mean_size": 26.3}, "TASK against r²SCAN": {"on_each_member's_sign": {"agree": 2, "disagree": 0}, "on_each_pair's_order": {"agree": 1, "disagree": 0}, "mean_difference": 0.0145, "mean_absolute_difference_as_percent_of_the_mean_size": 39.2, "mean_absolute_difference_in_changes_between_members_as_percent_of_their_mean_size": 18.4}}}, {"quantity": "the Fermi level's depth into the conduction band, in eV", "methods_and_checks": ["Plane-wave PAW calculations in VASP 6.6.1 (our patched build) of ordered supercells with the undoped lattice, on r²SCAN's structures (with rVV10 in a layered host), with no spin–orbit coupling. Our own script unfolds their bands onto the host's. The rise of the absorption edge, or of the Fermi level over the valence edge, missed our check: for 10 donors in oxides and GaN, HSE06's was always above the measured one, by a median of 0.24 eV, or 82%, and the meta-GGAs' by 0.23 to 0.29 eV. It had the right order in 39 of the 41 pairs of one lab's samples that differ by over 0.05 eV. Between two shapes of cell, for 120 donors and acceptors in r²SCAN, the dopant's effect on the Fermi level differed by a median of 0.006 eV (2% of its depth), and for one in ten by over 0.04 eV (9%). Its effect on the mass differed by under 4% of the mass for nine in ten."], "members": [{"member": "3.7% of the Ti sites (6.2×10²⁰ cm⁻³)", "note": "In TASK and LAK it mixes so much with the band that its mass is rough.", "r²SCAN": 0.196, "TASK": 0.181, "LAK": 0.193}, {"member": "6.25% of the Ti sites (1.0×10²¹ cm⁻³)", "r²SCAN": 0.273, "TASK": 0.258, "LAK": 0.266}, {"member": "12.5% of the Ti sites (2.1×10²¹ cm⁻³)", "note": "In HSE06 it has a moment. In r²SCAN and LAK its effect on the Fermi level is uncertain.", "r²SCAN": 0.472, "LAK": 0.459}], "agreement": {"margin": 0.03, "all methods": {"on_each_member's_sign": {"agree": 3, "disagree": 0}, "on_each_pair's_order": {"agree": 3, "disagree": 0}}, "LAK against r²SCAN": {"on_each_member's_sign": {"agree": 3, "disagree": 0}, "on_each_pair's_order": {"agree": 3, "disagree": 0}, "mean_difference": -0.00767, "mean_absolute_difference_as_percent_of_the_mean_size": 2.4, "mean_absolute_difference_in_changes_between_members_as_percent_of_their_mean_size": 3.6}, "TASK against r²SCAN": {"on_each_member's_sign": {"agree": 2, "disagree": 0}, "on_each_pair's_order": {"agree": 1, "disagree": 0}, "mean_difference": -0.015, "mean_absolute_difference_as_percent_of_the_mean_size": 6.4, "mean_absolute_difference_in_changes_between_members_as_percent_of_their_mean_size": 0.0}}}, {"quantity": "the electrons' optical mass, in free electron masses", "methods_and_checks": ["Plane-wave PAW calculations in VASP 6.6.1 (our patched build) of ordered supercells with the undoped lattice, on r²SCAN's structures (with rVV10 in a layered host), with no spin–orbit coupling. Our own script unfolds their bands onto the host's. The masses missed our check against measured plasma energies: for 10 pairs of host and dopant, HSE06's median error was 32%, and the meta-GGAs' 19 to 34%. In HSE06, Mo in In₂O₃ got no mass, and counts as a miss. P in Ge was within 1%, Sn in In₂O₃ about 10% too light, C in GaAs 45% too heavy, and Nb in SrTiO₃ 65% too light. Two labs' masses for Al in ZnO themselves differ by a factor of 1.8. Between two shapes of cell, for 120 donors and acceptors in r²SCAN, the dopant's effect on the Fermi level differed by a median of 0.006 eV (2% of its depth), and for one in ten by over 0.04 eV (9%). Its effect on the mass differed by under 4% of the mass for nine in ten."], "members": [{"member": "3.7% of the Ti sites (6.2×10²⁰ cm⁻³)", "note": "In TASK and LAK it mixes so much with the band that its mass is rough.", "r²SCAN": 0.719, "TASK": 0.762, "LAK": 0.75}, {"member": "6.25% of the Ti sites (1.0×10²¹ cm⁻³)", "r²SCAN": 0.766, "TASK": 0.781, "LAK": 0.8}, {"member": "12.5% of the Ti sites (2.1×10²¹ cm⁻³)", "note": "In HSE06 it has a moment. In r²SCAN and LAK its effect on the Fermi level is uncertain.", "r²SCAN": 0.836, "LAK": 0.868}], "agreement": {"margin": 0.07, "all methods": {"on_each_member's_sign": {"agree": 3, "disagree": 0}, "on_each_pair's_order": {"agree": 1, "disagree": 0, "too_close_to_tell": 2}}, "LAK against r²SCAN": {"on_each_member's_sign": {"agree": 3, "disagree": 0}, "on_each_pair's_order": {"agree": 1, "disagree": 0, "too_close_to_tell": 2}, "mean_difference": 0.0323, "mean_absolute_difference_as_percent_of_the_mean_size": 4.2, "mean_absolute_difference_in_changes_between_members_as_percent_of_their_mean_size": 2.6}, "TASK against r²SCAN": {"on_each_member's_sign": {"agree": 2, "disagree": 0}, "on_each_pair's_order": {"agree": 0, "disagree": 0, "too_close_to_tell": 1}, "mean_difference": 0.029, "mean_absolute_difference_as_percent_of_the_mean_size": 3.9, "mean_absolute_difference_in_changes_between_members_as_percent_of_their_mean_size": null}}}, {"quantity": "the electrons' optical mass over that of the undoped host's rigid bands with as many, less one, in %", "methods_and_checks": ["Plane-wave PAW calculations in VASP 6.6.1 (our patched build) of ordered supercells with the undoped lattice, on r²SCAN's structures (with rVV10 in a layered host), with no spin–orbit coupling. Our own script unfolds their bands onto the host's. Between two shapes of cell, for 120 donors and acceptors in r²SCAN, the dopant's effect on the Fermi level differed by a median of 0.006 eV (2% of its depth), and for one in ten by over 0.04 eV (9%). Its effect on the mass differed by under 4% of the mass for nine in ten."], "members": [{"member": "3.7% of the Ti sites (6.2×10²⁰ cm⁻³)", "note": "In TASK and LAK it mixes so much with the band that its mass is rough.", "r²SCAN": -3.0, "TASK": -1.0, "LAK": -3.0}, {"member": "6.25% of the Ti sites (1.0×10²¹ cm⁻³)", "r²SCAN": -2.0, "TASK": -2.0, "LAK": -2.0}, {"member": "12.5% of the Ti sites (2.1×10²¹ cm⁻³)", "note": "In HSE06 it has a moment. In r²SCAN and LAK its effect on the Fermi level is uncertain.", "r²SCAN": -2.0, "LAK": -2.0}], "agreement": {"margin": 8.0, "all methods": {"on_each_member's_sign": {"agree": 0, "disagree": 0, "too_close_to_tell": 3}, "on_each_pair's_order": {"agree": 0, "disagree": 0, "too_close_to_tell": 3}}, "LAK against r²SCAN": {"on_each_member's_sign": {"agree": 0, "disagree": 0, "too_close_to_tell": 3}, "on_each_pair's_order": {"agree": 0, "disagree": 0, "too_close_to_tell": 3}, "mean_difference": 0.0, "mean_absolute_difference_as_percent_of_the_mean_size": null, "mean_absolute_difference_in_changes_between_members_as_percent_of_their_mean_size": null}, "TASK against r²SCAN": {"on_each_member's_sign": {"agree": 0, "disagree": 0, "too_close_to_tell": 2}, "on_each_pair's_order": {"agree": 0, "disagree": 0, "too_close_to_tell": 1}, "mean_difference": 1.0, "mean_absolute_difference_as_percent_of_the_mean_size": null, "mean_absolute_difference_in_changes_between_members_as_percent_of_their_mean_size": null}}}, {"quantity": "the lattice's mean linear strain over the dopants' density, in Å³", "methods_and_checks": ["r²SCAN in VASP 6.6.1 (our patched build): the stress of an ordered supercell, relaxed at the undoped lattice, over the host's stiffness. Against measured lattices, for 17 dopants in Si, Ge, diamond, GaAs, GaSb and two oxides, the median error in the strain over the dopants' density was 0.25 Å³, or 9%, with every sign right, which passed our check. In those oxides, Nb's in SrTiO₃ was 1% too large, and Sn's in In₂O₃ 37% too small. It has no layered host."], "members": [{"member": "3.7% of the Ti sites (6.2×10²⁰ cm⁻³)", "note": "In TASK and LAK it mixes so much with the band that its mass is rough.", "r²SCAN": 1.77}, {"member": "6.25% of the Ti sites (1.0×10²¹ cm⁻³)", "r²SCAN": 1.71}, {"member": "12.5% of the Ti sites (2.1×10²¹ cm⁻³)", "note": "In HSE06 it has a moment. In r²SCAN and LAK its effect on the Fermi level is uncertain.", "r²SCAN": 1.53}]}]}